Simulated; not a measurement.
{"formula": "CaZnGa3", "space_group": "I4mm", "property": "electric field gradients and quadrupole couplings", "method": {"name": "r²SCAN", "program": "dft", "known_error": "In our tests on 74 crystals, 83 quadrupole couplings of various elements lay typically 10% from the measured ones, and within 25% four times in five, though small ones can be far off."}, "notes": ["The gradients are for atoms at rest. Vzz is the tensor's principal value of largest size. A coupling is the size of eQVzz/h, for the isotope's tabulated quadrupole moment Q (Stone, IAEA, INDC(NDS)-0833, 2021). A site's number counts its element's sites in the structure's order."], "caution": "Some of these results are doubtful; see the notes after them.", "values": {"sites": {"Ca": {"Vzz_1e21_V_per_m2": 1.13, "asymmetry": 0.0, "isotope": "43Ca", "quadrupole_coupling_size_MHz": 1.11, "highest_NQR_line_MHz": 0.238}, "Zn": {"Vzz_1e21_V_per_m2": -3.54, "asymmetry": 0.0, "isotope": "67Zn", "quadrupole_coupling_size_MHz": 10.5, "highest_NQR_line_MHz": 3.14}, "Ga1": {"Vzz_1e21_V_per_m2": -4.69, "asymmetry": 0.0, "Vzz_axis": "along c (towards a neighbouring Zn)", "isotope": "69Ga", "quadrupole_coupling_size_MHz": 19.4, "highest_NQR_line_MHz": 9.7}, "Ga2": {"Vzz_1e21_V_per_m2": -6.11, "asymmetry": 0.07, "Vzz_axis": "along c", "isotope": "69Ga", "quadrupole_coupling_size_MHz": 25.3, "highest_NQR_line_MHz": 12.6}}}, "structure": {"cell": {"a": 4.155, "c": 11.062}, "sites": [["Ca", "2a", 0, 0, 0], ["Zn", "2a", 0, 0, 0.3892], ["Ga", "2a", 0, 0, 0.61], ["Ga", "4b", 0, 0.5, 0.2528]], "relaxed_in": "r²SCAN", "starting_structure": "a calculated one from the Alexandria database"}, "ground_state": {"method": "r²SCAN", "program": "dft", "energy_above_hull_meV_per_atom": 14, "magnetic_order": "none"}, "notes_on_the_results": {"notes": ["By Löwdin's projections, Ga1's p orbital along the axis of Vzz holds 0.97 electrons, and the two across it 0.79 each on average; Ga2's p orbital along the axis of Vzz holds 0.95 electrons, and the two across it 0.71 each on average. These counts move charge from anions to cations, so they compare only between sites with like neighbours, and to about 0.03 electron. In our tests such counts followed large changes of a gradient, but not always those of about 10%.", "At Ca and Zn, a coarser mesh of k-points may change the gradient by up to a quarter, or by 0.04 × 10²¹ V/m² where it is small.", "The remaining notes are on the crystal's structure and ground state.", "The crystal lies 14 meV per atom above another structure of this formula, one from Alexandria in space group I-4m2."]}, "run_times": {"this_property": ["r²SCAN single point with electric field gradients, 2 runs (5 atoms): 27 s (1,944 k-points) and 45 s (4,000 k-points) on 4 vCPUs (AMD EPYC).", "r²SCAN single point (5 atoms, 864 k-points): 17 s on 4 vCPUs (AMD EPYC).", "Together these used 5.9 vCPU-minutes."]}}